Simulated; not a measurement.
{"film": "amorphous Ga–Zn oxide (Ga:Zn = 1:2)", "defect": "one added H", "method": "Plane-wave PAW DFT in VASP 6.6.1, with the potentials In_d, Ga_d_GW, Zn, O and H, at 450 eV, in a periodic amorphous cell of about 72 metal atoms, made self-consistent at the one k-point (¼, ¼, ¼). Each run begins with a rough one in PBEsol, which in a charged cell gives a BRMIX warning, as it starts from neutral atoms. Every run is a single point at a structure that r²SCAN relaxed in our DFT code, in a cell that a learned potential had quenched. A defect's structure is a minimum from a search about one site. It needn't be the lowest there, nor its charge the stable one. The cell has one defect for about 100 O, and a uniform background cancels any charge. Its O are matched to the perfect film's by the least movement, which also names any vacant site, and a distance from the defect is from the nearest of that site and its H. r²SCAN and LAK are meta-GGAs, and HSE06 is a screened hybrid. A quadrupole coupling, as NMR sees it, is C_Q = eQV_zz/h, where V_zz is the largest principal value in size of the electric field gradient at the nucleus, with the atoms at rest and no spin. η is that tensor's asymmetry, from 0 to 1, and near 1 the sign of C_Q means little. Q is 2.85783 for ²H, −25.58 for ¹⁷O, 772 for ¹¹⁵In, 107 for ⁷¹Ga and 122 for ⁶⁷Zn, in mb (Pyykkö, Mol. Phys. 116, 1328, 2018), the last good to 8%. The cores are frozen, so their polarisation is left out. The atoms described are any H, any hydroxyl's O, the nearest metal to any H on metal and, where electrons are trapped, the nearby metal or pair of metals whose spheres gain most s electrons in r²SCAN. Beside an H, those must also match the metals that hold the electrons in our DFT code. If that leaves no O or no metal, the most changed one is added, which is that within 4 Å whose 1s level the defect moves most, up or down. In, Ga and Zn count as bonded to O within 2.65, 2.35 and 2.5 Å, and to H within 2.45, 2.2 and 2.25, and H to O within 1.3.", "film's_making": "The film is modelled by 7 cubic, periodic and stoichiometric cells of 156 atoms, with no surface and no hydrogen of their own. A learned potential cooled each from a melt, at 30 K/ps from 1,900 to 700 K, at no pressure. Most compositions were cooled more slowly, but those like this one then tend to crystallise. 1 more of this film's cells was dropped for beginning to crystallise. r²SCAN relaxed the cells to zero pressure, though a cube keeps a shear stress of about 1 GPa, and aged them: it put a vacancy (neutral, and +2) or a proton at each O, or a hydride beside each metal atom, relaxed, undid that and relaxed again, and kept any form that was over 0.04 eV lower with no O–O or metal–metal bond. A wider search can still find lower ones. A sputtered or ALD film isn't made so, and its structure may differ.", "known_errors": "Against PySCF's r²SCAN with all electrons in 11 small molecules, the gradients at In, Ga and Zn were on average 10 to 12% too small with the usual potentials, and 2 to 4% with semicore ones, which free the next s and p shells. With either they were about 4% too small at O, and 3% too large at H. In four cells of amorphous InGaZnO₄, semicore potentials raised In's by 10%, Ga's by 9% and Zn's by 4%. No value here is corrected for that. In five defects' cells with the usual potentials, a cutoff of 600 eV or four k-points moved an element's in r²SCAN by under 1% on average. No larger cell was tried, and no second code has repeated a film.", "lab_check": "Against seven measured couplings of Zn, Ga and O in crystalline oxides and hydroxides, r²SCAN's median miss was 20%, which misses our bar of 15%, LAK's 20% and HSE06's 18%. r²SCAN's were 20 to 26% too small at three Ga, 43% at the one Zn, and up to 17% too large at three O. With semicore potentials, which we tried afterwards, its median miss was 18%. We found none at In or H, or in a film.", "series": "Quadrupole couplings: added H atoms in amorphous Ga–Zn oxide (Ga:Zn = 1:2)", "cell": {"name": "cell 3, site 96", "atoms_with_no_defect": "Ga24 Zn48 O84", "side_Å": 12.61, "film's_density_g/cm³": 5.14}, "charge": "+1", "hydrogen_is": "a hydroxyl", "atoms_within_4_Å_of_the_defect_or_described_below,_by_their_numbers_in_this_cell,_xyz_in_Å": "H 156: 0.00 0.00 0.00; O 89: 0.22 -0.97 -0.08; O 146: 0.63 1.47 0.01; Zn 64: 2.19 0.25 -0.17; Ga 8: -0.69 -2.10 1.07; Zn 25: 0.54 -1.50 -1.98; O 126: -2.26 0.90 -1.59; Zn 54: 0.35 2.46 -1.56; O 83: 2.13 -0.43 -2.07; Ga 5: 0.59 2.50 1.56; Zn 40: -2.65 -0.98 -1.07; O 78: -2.45 -1.90 0.61; O 96: -0.77 -1.39 2.78; O 133: 2.82 -0.82 1.39; O 140: -1.32 -1.45 -2.59; Zn 36: -1.21 0.55 -3.16; O 81: 0.93 1.38 3.02; Zn 56: -0.75 0.50 3.45; Zn 27: 2.20 -2.65 1.17; O 137: 0.48 -3.54 0.83; O 123: -2.50 0.85 2.70; O 88: 3.51 1.74 -0.41; O 113: 0.21 1.92 -3.44; Zn 35: -2.92 -1.18 2.39; O 80: -0.95 3.44 1.70; Zn 46: 2.54 0.24 3.03; Ga 22: -2.74 2.62 -1.23", "nuclei": [{"nucleus": "²H of atom 156", "is": "a hydroxyl's H", "neighbours_(and_how_many_O_each_metal_has)": "nearest O at 1.002 and 1.60 Å; its O has Ga at 1.85 Å (4 O), Zn at 2.00 Å (4 O), Zn at 2.32 Å (5 O)", "C_Q_MHz": {"r²SCAN": 0.187, "LAK": 0.184, "HSE06": 0.188}, "η": {"r²SCAN": 0.08, "LAK": 0.08, "HSE06": 0.08}}, {"nucleus": "¹⁷O of atom 89", "is": "a hydroxyl's O", "neighbours_(and_how_many_O_each_metal_has)": "Ga at 1.85 Å (4 O), Zn at 2.00 Å (4 O), Zn at 2.32 Å (5 O); H at 1.002 Å", "from_the_defect_Å": 1.0, "in_the_perfect_film": "Ga at 1.81 Å (4 O), Zn at 1.93 Å (4 O), Zn at 2.02 Å (5 O), Zn at 2.10 Å (5 O)", "moved_from_there_Å": 0.62, "in_the_perfect_film_in_r²SCAN": {"C_Q_MHz": 3.33, "η": 0.86}, "C_Q_MHz": {"r²SCAN": 4.77, "LAK": -4.87, "HSE06": 4.88}, "η": {"r²SCAN": 0.95, "LAK": 0.95, "HSE06": 0.93}}, {"nucleus": "⁶⁷Zn of atom 64", "is": "the most changed metal within 4 Å", "neighbours": "O at 1.99, 1.99, 2.01, 2.02 and 2.32 Å; nearest metal Zn at 3.02 Å", "from_the_defect_Å": 2.21, "in_the_perfect_film": "O at 1.94, 2.02, 2.06, 2.09 and 2.10 Å; nearest metal Zn at 2.88 Å", "moved_from_there_Å": 0.19, "in_the_perfect_film_in_r²SCAN": {"C_Q_MHz": 14.7, "η": 0.25}, "C_Q_MHz": {"r²SCAN": -7.7, "LAK": -7.9, "HSE06": -8.1}, "η": {"r²SCAN": 0.39, "LAK": 0.37, "HSE06": 0.31}}], "other_atoms_within_4_Å": {"columns": "the atom (and its neighbours), its distance from the defect in Å, C_Q in MHz in the perfect film in r²SCAN, the same here in r²SCAN, LAK and HSE06, and η here in r²SCAN", "rows": ["O 146 (GaZn2) 1.60 4.29 3.28 3.06 3.39 0.87", "Ga 8 (4 O) 2.46 -21.8 -15.0 -14.9 -15.8 0.94", "Zn 25 (4 O) 2.55 -15.6 22.1 22.6 22.6 0.88", "O 126 (GaZn2) 2.90 4.33 4.45 4.14 4.64 0.63", "Zn 54 (4 O) 2.93 -28.3 -23.9 -24.2 -24.9 0.99", "O 83 (Zn4) 3.00 -2.02 -2.06 -1.96 -2.10 0.30", "Ga 5 (4 O) 3.00 -11.4 -12.1 -12.2 -12.8 0.62", "Zn 40 (4 O) 3.02 -21.9 -19.1 -19.3 -19.9 0.56", "O 78 (GaZn2) 3.16 4.41 4.31 4.03 4.43 0.67", "O 96 (GaZn3) 3.21 -3.06 -3.43 -3.26 -3.55 0.55", "O 133 (GaZn3) 3.25 -2.64 -1.90 -1.81 -1.94 0.89", "O 140 (Zn4) 3.25 2.91 3.14 2.96 3.22 0.62", "Zn 36 (4 O) 3.43 24.3 29.1 29.7 29.3 0.64", "O 81 (GaZn3) 3.45 -2.66 -2.65 -2.55 -2.75 0.42", "Zn 56 (4 O) 3.56 -19.6 -19.5 -19.7 -20.2 0.95", "Zn 27 (4 O, was 5 O) 3.64 19.6 -21.1 -21.4 -21.9 0.88", "O 137 (GaZn3) 3.66 -3.86 -3.63 3.51 -3.75 0.98", "O 123 (Zn4) 3.78 2.48 2.65 2.37 2.78 0.67", "O 88 (GaZn3) 3.94 -2.60 -2.46 -2.42 -2.54 0.95", "O 113 (GaZn3) 3.95 -3.68 -3.59 -3.46 -3.72 0.23", "Zn 35 (5 O) 3.95 -20.8 -18.5 -18.8 -18.9 0.80", "O 80 (GaZn2) 3.95 5.43 5.53 5.12 5.71 0.45", "Zn 46 (4 O) 3.96 12.9 -11.2 11.4 -11.6 0.97", "Ga 22 (4 O) 3.99 -13.4 -12.9 -12.9 -13.5 0.78"]}, "run_times": ["r²SCAN ground state, with core levels and field gradients, in VASP, 2 runs (156 to 157 atoms): 485 to 569 s each on 16 vCPUs (AMD EPYC).", "LAK ground state, with core levels and field gradients, in VASP (157 atoms): 506 s on 16 vCPUs (Intel Xeon).", "HSE06 ground state, with core levels and field gradients, in VASP (157 atoms): 2,328 s on 16 vCPUs (Intel Xeon)."]}